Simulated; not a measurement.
{"formula": "MnRuAs", "space_group": "Pnma", "property": "orbital make-up of the electronic states", "method": {"name": "r²SCAN, with Löwdin's projections of the states", "program": "our DFT code", "known_error": "In our tests on 61 crystals, our DFT code and VASP agreed within 0.05 eV on a centre and 1 point on a share nine times in ten, but another choice of orbitals often changes a share by 10 to 60% of itself, and typically moves a centre by 0.1 eV, or by 0.3 for an early metal's d and 0.7 for a metal's p."}, "notes": ["Our DFT code projects the states on free atoms' orbitals, made orthogonal by Löwdin's method, and our own script averages over energy, so counts and shares are approximate.", "A shell's centre is the mean energy of the middle 80% of its filled states, over all its element's atoms, and its marks are the means around their 10% and 90% points. Its count includes its share of the bonds, so a formally empty shell has one too.", "Energies are from the Fermi level, and states are counted down to −12 eV, or −17 for As 4s and As 4p. A shell may have gaps between its marks, so its centre is a mean and needn't be a level. Weight in a distant band can pull a mark far out, and the centre too.", "Densities of states are of both spins, and are converged to about 5%, except beside narrow peaks and in dips. Those at the Fermi level are averaged over about 0.1 eV, so beside a steep edge they take in its tail.", "The rest of the states lies in shells that aren't named, such as most elements' outer s, or in no orbital, as between the atoms. Most metals' empty p shells aren't projected on, so their neighbours' counts and shares take in part of that weight.", "The remaining notes are on the crystal's structure and ground state.", "r²SCAN can give a metal moments that are too large, or that the real one lacks, and can choose the wrong order.", "r²SCAN's large moments on Mn made several metals' volumes over 5% too large in our tests."], "caution": "The crystal's structure or ground state is in some doubt; see the notes after the results.", "structure": {"cell": {"a": 6.368, "b": 3.899, "c": 7.251}, "sites": [["Mn", "4c", 0.0241, 0.25, 0.1736], ["Ru", "4c", 0.1556, 0.25, 0.5595], ["As", "4c", 0.277, 0.25, 0.8718]], "relaxed_in": "r²SCAN", "starting_structure": "a calculated one from the Open Quantum Materials Database"}, "values": {"filled_shells": {"Mn 3d": {"electrons_per_atom": 5.5, "centre_eV": -3.28, "lower_mark_eV": -5.0, "upper_mark_eV": -1.4}, "Ru 4d": {"electrons_per_atom": 7.4, "centre_eV": -2.8, "lower_mark_eV": -5.7, "upper_mark_eV": -0.9}, "As 4s": {"electrons_per_atom": 1.6, "centre_eV": -12.7, "lower_mark_eV": -13.3, "upper_mark_eV": -8.4}, "As 4p": {"electrons_per_atom": 3.7, "centre_eV": -5.15, "lower_mark_eV": -6.9, "upper_mark_eV": -1.9}}, "states_at_the_fermi_level_per_eV_per_atom": 0.12, "mean_states_per_eV_per_atom_in_ranges_from_the_fermi_level": {"−1.5 to 0 eV": 0.65, "−0.3 to 0 eV": 0.21, "0 to 0.3 eV": 0.34, "0 to 1.5 eV": 0.58}, "shares_at_the_fermi_level_percent": {"Ru 4d": 47, "Mn 3d": 27, "As 4p": 16, "As 4s": 2, "the rest": 8}, "states_at_the_fermi_level_per_eV_per_atom_of_its_element": {"Mn 3d": 0.099, "Ru 4d": 0.17, "As 4s": 0.009, "As 4p": 0.057}}, "ground_state": {"method": "r²SCAN", "program": "our DFT code", "energy_above_hull_meV_per_atom": 23, "magnetic_order": "antiferromagnetic"}, "notes_on_the_results": {"notes": ["Within 1.5 eV of the Fermi level the density of states, per eV and atom and averaged over about 0.1 eV, is highest (1.06) at the lower end of that range. Within 1.5 eV of the Fermi level it is lowest (0.11) at −0.05 eV.", "The remaining notes are on the crystal's structure and ground state.", "The crystal lies 23 meV per atom above another structure of this formula, a measured one (COD 1008987) in space group P-62m.", "The ground state's bands, in r²SCAN, touch or overlap only slightly, and that functional can close a real gap."]}, "run_times": {"this_property": ["Our DFT code, r²SCAN single point with density of states (24 atoms, 144 k-points, 833-point k-mesh for the density of states, spin-polarised): 13 min on 16 vCPUs (Intel Xeon)."]}}